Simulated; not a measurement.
{"formula": "Mg3Bi2", "space_group": "P-3m1", "property": "Raman spectrum", "method": {"name": "harmonic modes at Γ, from force constants by displacements in r²SCAN+rVV10, and Born charges and Raman tensors by perturbation theory in r²SCAN, with Placzek's formula for a powder's areas at 532 nm and 300 K, off resonance", "program": "The DFT code, with our own scripts for the modes, their symmetries and their areas", "known_error": "In our tests on 40 insulators, half of 110 measured Raman lines were met within 1.4%, and nine in ten within 7%."}, "notes": ["Strongest means of largest area. Widths aren't calculated, and a narrow line may stand taller.", "The vibrations are calculated without spin–orbit coupling, which can shift them with such heavy atoms.", "The remaining notes are on the crystal's structure and ground state.", "Without spin–orbit coupling, the gap in r²SCAN+rVV10 of a compound of Pb, Bi or Po can be far wider than the real one, as it is in PbTe and Bi₂Te₃.", "With spin–orbit coupling a gap in r²SCAN+rVV10 is usually too narrow, so it needn't be nearer the real one than the gap without."], "caution": "Some of these results are doubtful; see the notes after them.", "structure": {"cell": {"a": 4.647, "c": 7.373}, "sites": [["Mg", "1a", 0, 0, 0], ["Mg", "2d", "1/3", "2/3", 0.3711], ["Bi", "2d", "1/3", "2/3", 0.7773]], "relaxed_in": "r²SCAN+rVV10", "starting_structure": "a calculated one from the Materials Project"}, "values": {"lines_allowed_by_symmetry": 4, "strongest_line_cm-1": null, "strongest_line_percent_of_area": null, "strongest_line_efficiency_1e-9_per_cm_per_sr": null, "total_efficiency_1e-9_per_cm_per_sr": null, "lines": [{"frequency_cm-1": 58, "symmetry": "Eg", "area_percent_of_strongest": null, "kinetic_energy_and_motion": "Bi 96%"}, {"frequency_cm-1": 87, "symmetry": "A1g", "area_percent_of_strongest": null, "kinetic_energy_and_motion": "Bi 99%"}, {"frequency_cm-1": 213, "symmetry": "A1g", "area_percent_of_strongest": null, "kinetic_energy_and_motion": "Mg 99%"}, {"frequency_cm-1": 226, "symmetry": "Eg", "area_percent_of_strongest": null, "kinetic_energy_and_motion": "Mg 96%"}], "optical_modes_by_where_symmetry_allows_them": {"Raman": "2A1g + 2Eg", "infrared": "2A2u + 2Eu"}, "mean_electronic_permittivity": 14.89}, "ground_state": {"method": "r²SCAN+rVV10", "program": "dft", "energy_above_hull_meV_per_atom": 0, "magnetic_order": "none"}, "notes_on_the_results": {"notes": ["In r²SCAN+rVV10 the crystal has almost no gap, so any laser would be in resonance.", "In r²SCAN+rVV10 the least direct gap is only 0.45 eV, under our limit of 0.7 eV, below which a response of third order depends strongly on the gap, and may not be converged. So the lines' areas are unsettled, and nothing that rests on them counts as a value.", "By the unsettled areas, the line of largest area, at 87 cm⁻¹ and of symmetry A1g, has an efficiency of 13924 × 10⁻⁹ per cm and steradian, and 52% of the area of all the lines. Together, they have 26748 × 10⁻⁹ per cm and steradian.", "In the vibration at 87 cm⁻¹, with the largest move of an atom taken as 0.1 Å, the first-order changes of length include −0.05 to +0.07 Å for Mg–Bi (2.90 to 3.15 Å long, and changing most at 2.99).", "For the three strongest lines by the unsettled areas, the sites with at least 15% of the kinetic energy are: Bi (99%) in the A1g line at 87 cm⁻¹; Bi (96%) in the Eg line at 58 cm⁻¹; Mg2 (99%) in the A1g line at 213 cm⁻¹. An element's sites are numbered in the structure's order.", "With a least direct gap of only 0.45 eV in r²SCAN+rVV10, the Raman strengths are rough, and in our test a gap of 1.2 eV gave ZnO the wrong strongest line. They grow fast as a gap narrows, so any error in the gap shows in them, and a laser of 2.33 eV that is near the real gap, or above it, gives other strengths, by resonance.", "A separate calculation of its harmonic spectrum, by frozen waves, found no imaginary mode at its own wavevectors.", "The remaining notes are on the crystal's structure and ground state.", "Spin–orbit coupling takes the ground state's density of states at the Fermi level from 0.00 to 0.03 per eV per atom."]}, "run_times": {"this_property": ["r²SCAN+rVV10 finite-difference Γ-point phonons with their ground state (5 atoms, 320 k-points): 18 s on 16 vCPUs (AMD EPYC).", "r²SCAN DFPT permittivity and Born charges with their ground state (5 atoms, 320 k-points, further k-points of its own for the field's response): 42 s on 16 vCPUs (AMD EPYC).", "r²SCAN DFPT Raman tensors and χ⁽²⁾ with their ground state (5 atoms, 75 k-points, 810-point k-mesh for the density and further k-points of its own for the field's response): 4.7 min on 16 vCPUs (AMD EPYC).", "Together these used 92 vCPU-minutes."]}}